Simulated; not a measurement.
{"material": "amorphous Tb₀.₆Sc₀.₄O₁.₅ on 4H-SiC", "family": "amorphous insulators on GaN and silicon carbide", "design": {"channel": "4H-SiC", "host": "Tb", "guest": "Sc", "share": 0.4, "nitrogen": 0}, "what": "one periodic stack of amorphous Tb₀.₆Sc₀.₄O₁.₅ and 4H-SiC(0001), with two interfaces", "formula": "Sc15Tb23C120H24O69Si120", "method": "Quenched from the melt with the learned potential PET-MAD, and partly relaxed in r²SCAN (our DFT code) with the channel's inner planes held. The barriers use this stack's line-up, HSE06 edges for the channel, and dielectric-dependent PBE0 edges for the vibrating glass. The channel is two mirrored halves, whose backs are capped with hydrogen and face each other across a gap.", "check_against_measurements": {"summary": "Barriers for holes were compared with 18 photoemission values from three groups, mostly of simple oxides on GaN. A change of insulator within one group's values was 0.63 eV off, against 1.03 eV for predicting no change, but among the metal oxides alone it was hardly better than predicting no change. Barriers for electrons failed the same check (1.6 eV off, no better than no change), and oxynitrides, the interface's own dipole and the other properties are unchecked.", "properties": {"barrier for holes": {"bar": "missed, with an error in a change of 0.63 eV, where 0.5 was allowed and predicting no change gives 1.03", "least_change_taken_as_resolved": "0.65 eV"}}, "failed": {"barrier for electrons": "an error in a change of 1.63 eV, against a bar of 0.50 and 1.60 for predicting no change"}}, "known_limit": "Against 12 measured cases on GaN and SiC, ten of this method's conduction edges were within about 0.8 eV, as often high as low. MgO's was about 3 eV too low, and that of an oxide of Al and Ti 1.5 eV too high. So a change in the barrier for electrons between insulators was no better than predicting none. Where our DFT code holds a lanthanide's 4f shell in the core, it uses pslibrary's PAW files with an added f projector. That projector was set by agreement with VASP, so a repeat in VASP isn't wholly independent.", "caveats": ["The learned potential treated Tb as Y. DFT has Tb with its 4f shell in the core, so the edges leave out any 4f levels.", "By our own rule, a cell is partly crystallised if its cations' strongest Bragg peak is over half a perfect crystal's. Glassy ones have 0.15 to 0.4 of it, and some lie between.", "The hybrid's gaps of these glasses can miss those of real films by about 2 eV either way. Silica's is 9.9 eV against a measured 8.9 (Afanas'ev and Stesmans, 2000), and MgO's barriers on GaN are 2.3 eV for holes and 0.1 for electrons, against a measured 1.2 and 2.8 (Supardan and colleagues, 2019)."], "quench_ps": 13.8, "partly_crystallised": false, "strongest_bragg_peak_of_the_cations": 0.424, "barriers_ev": {"electrons": 0.553, "holes": 1.989}, "r2scan_gap_at_one_k_point_ev": 3.078, "largest_force_left_ev_angstrom": 0.075, "structure_from_learned_potential": {"lattice_angstrom": [[9.228, 5.328, 0.0], [-9.228, 5.328, 0.0], [0.0, 0.0, 44.564]], "sites_fractional": [["Si", 0.0028, 0.5024, 0.6141], ["Si", 0.1701, 0.8369, 0.6166], ["Si", 0.0071, 0.0076, 0.6154], ["Si", 0.1749, 0.3397, 0.6133], ["Si", 0.3378, 0.6729, 0.6144], ["Si", 0.3351, 0.1679, 0.6155], ["Si", 0.5036, 0.5044, 0.6156], ["Si", 0.6696, 0.8388, 0.6152], ["Si", 0.5041, 0.0056, 0.6159], ["Si", 0.6701, 0.3384, 0.6147], ["Si", 0.8364, 0.6732, 0.615], ["Si", 0.8388, 0.1725, 0.6154], ["C", 0.1689, 0.6704, 0.6012], ["C", 0.336, 0.0018, 0.6015], ["C", 0.1712, 0.1697, 0.6003], ["C", 0.3403, 0.5077, 0.6003], ["C", 0.5041, 0.8394, 0.6011], ["C", 0.5019, 0.336, 0.6016], ["C", 0.6691, 0.6714, 0.601], ["C", 0.8379, 0.0048, 0.6017], ["C", 0.671, 0.1716, 0.6013], ["C", 0.836, 0.5047, 0.6011], ["C", 0.0045, 0.8387, 0.6017], ["C", 0.0035, 0.3366, 0.6005], ["Si", 0.167, 0.6675, 0.5586], ["Si", 0.3335, 1.0, 0.5589], ["Si", 0.1673, 0.1666, 0.5583], ["Si", 0.3349, 0.5016, 0.5583], ["Si", 0.5007, 0.8344, 0.5586], ["Si", 0.5, 0.3336, 0.5587], ["Si", 0.6668, 0.6675, 0.5586], ["Si", 0.8342, 0.0008, 0.5588], ["Si", 0.6673, 0.1674, 0.5587], ["Si", 0.8335, 0.5007, 0.5584], ["Si", 0.001, 0.8345, 0.5589], ["Si", 0.0001, 0.3336, 0.5583], ["C", 0.1667, 0.5, 0.5444], ["C", 0.3333, 0.8333, 0.5444], ["C", 0.1667, 1.0, 0.5444], ["C", 0.3333, 0.3333, 0.5444], ["C", 0.5, 0.6667, 0.5444], ["C", 0.5, 0.1667, 0.5444], ["C", 0.6667, 0.5, 0.5444], ["C", 0.8333, 0.8333, 0.5444], ["C", 0.6667, 1.0, 0.5444], ["C", 0.8333, 0.3333, 0.5444], ["C", 0.0, 0.6667, 0.5444], ["C", 0.0, 0.1667, 0.5444], ["Si", 0.1667, 0.5, 0.5019], ["Si", 0.3333, 0.8333, 0.5019], ["Si", 0.1667, 1.0, 0.5019], ["Si", 0.3333, 0.3333, 0.5019], ["Si", 0.5, 0.6667, 0.5019], ["Si", 0.5, 0.1667, 0.5019], ["Si", 0.6667, 0.5, 0.5019], ["Si", 0.8333, 0.8333, 0.5019], ["Si", 0.6667, 1.0, 0.5019], ["Si", 0.8333, 0.3333, 0.5019], ["Si", 0.0, 0.6667, 0.5019], ["Si", 0.0, 0.1667, 0.5019], ["C", 0.1667, 0.6667, 0.4878], ["C", 0.3333, 0.0, 0.4878], ["C", 0.1667, 0.1667, 0.4878], ["C", 0.3333, 0.5, 0.4878], ["C", 0.5, 0.8333, 0.4878], ["C", 0.5, 0.3333, 0.4878], ["C", 0.6667, 0.6667, 0.4878], ["C", 0.8333, 0.0, 0.4878], ["C", 0.6667, 0.1667, 0.4878], ["C", 0.8333, 0.5, 0.4878], ["C", 0.0, 0.8333, 0.4878], ["C", 0.0, 0.3333, 0.4878], ["Si", 0.1667, 0.6667, 0.4454], ["Si", 0.3333, 0.0, 0.4454], ["Si", 0.1667, 0.1667, 0.4454], ["Si", 0.3333, 0.5, 0.4454], ["Si", 0.5, 0.8333, 0.4454], ["Si", 0.5, 0.3333, 0.4454], ["Si", 0.6667, 0.6667, 0.4454], ["Si", 0.8333, 0.0, 0.4454], ["Si", 0.6667, 0.1667, 0.4454], ["Si", 0.8333, 0.5, 0.4454], ["Si", 0.0, 0.8333, 0.4454], ["Si", 0.0, 0.3333, 0.4454], ["C", 1.0, 0.5, 0.4314], ["C", 0.1667, 0.8333, 0.4314], ["C", 0.0, 0.0, 0.4314], ["C", 0.1667, 0.3333, 0.4314], ["C", 0.3333, 0.6667, 0.4314], ["C", 0.3333, 0.1667, 0.4314], ["C", 0.5, 0.5, 0.4314], ["C", 0.6667, 0.8333, 0.4314], ["C", 0.5, 1.0, 0.4314], ["C", 0.6667, 0.3333, 0.4314], ["C", 0.8333, 0.6667, 0.4314], ["C", 0.8333, 0.1667, 0.4314], ["Si", 1.0, 0.5, 0.3889], ["Si", 0.1667, 0.8333, 0.3889], ["Si", 0.0, 0.0, 0.3889], ["Si", 0.1667, 0.3333, 0.3889], ["Si", 0.3333, 0.6667, 0.3889], ["Si", 0.3333, 0.1667, 0.3889], ["Si", 0.5, 0.5, 0.3889], ["Si", 0.6667, 0.8333, 0.3889], ["Si", 0.5, 1.0, 0.3889], ["Si", 0.6667, 0.3333, 0.3889], ["Si", 0.8333, 0.6667, 0.3889], ["Si", 0.8333, 0.1667, 0.3889], ["C", 0.1667, 0.6667, 0.3748], ["C", 0.3333, 0.0, 0.3748], ["C", 0.1667, 0.1667, 0.3748], ["C", 0.3333, 0.5, 0.3748], ["C", 0.5, 0.8333, 0.3748], ["C", 0.5, 0.3333, 0.3748], ["C", 0.6667, 0.6667, 0.3748], ["C", 0.8333, 0.0, 0.3748], ["C", 0.6667, 0.1667, 0.3748], ["C", 0.8333, 0.5, 0.3748], ["C", 0.0, 0.8333, 0.3748], ["C", 0.0, 0.3333, 0.3748], ["H", 0.1667, 0.6667, 0.3508], ["H", 0.3333, 0.0, 0.3508], ["H", 0.1667, 0.1667, 0.3508], ["H", 0.3333, 0.5, 0.3508], ["H", 0.5, 0.8333, 0.3508], ["H", 0.5, 0.3333, 0.3508], ["H", 0.6667, 0.6667, 0.3508], ["H", 0.8333, 0.0, 0.3508], ["H", 0.6667, 0.1667, 0.3508], ["H", 0.8333, 0.5, 0.3508], ["H", 0.0, 0.8333, 0.3508], ["H", 0.0, 0.3333, 0.3508], ["Si", 0.9998, 0.5073, 0.9998], ["Si", 0.1653, 0.834, 0.0007], ["Si", 0.997, 0.9945, 0.9997], ["Si", 0.1661, 0.3284, 0.9984], ["Si", 0.333, 0.6621, 0.0002], ["Si", 0.336, 0.1665, 0.9982], ["Si", 0.4964, 0.498, 0.0006], ["Si", 0.6632, 0.8291, 0.9992], ["Si", 0.4952, 0.9929, 0.9997], ["Si", 0.6665, 0.3248, 0.0], ["Si", 0.8196, 0.6547, 0.0011], ["Si", 0.8277, 0.1603, 0.9988], ["C", 0.1684, 0.6679, 0.0142], ["C", 0.3326, 0.9997, 0.0139], ["C", 0.1657, 0.1625, 0.0131], ["C", 0.3288, 0.4946, 0.0142], ["C", 0.4983, 0.8294, 0.0141], ["C", 0.5016, 0.3321, 0.0134], ["C", 0.6611, 0.6647, 0.015], ["C", 0.8311, 0.9969, 0.0132], ["C", 0.6634, 0.159, 0.0141], ["C", 0.8296, 0.4945, 0.0147], ["C", 0.9931, 0.8259, 0.0136], ["C", 0.9974, 0.3324, 0.0115], ["Si", 0.1672, 0.667, 0.0565], ["Si", 0.3334, 0.0004, 0.0563], ["Si", 0.1668, 0.1661, 0.0559], ["Si", 0.3323, 0.4988, 0.0565], ["Si", 0.4998, 0.8327, 0.0564], ["Si", 0.5002, 0.333, 0.0561], ["Si", 0.6656, 0.6666, 0.0569], ["Si", 0.8328, 0.9996, 0.0561], ["Si", 0.6662, 0.1652, 0.0565], ["Si", 0.8326, 0.4989, 0.0567], ["Si", 0.9987, 0.8321, 0.0563], ["Si", 0.9995, 0.3331, 0.0555], ["C", 0.1667, 0.5, 0.0705], ["C", 0.3333, 0.8333, 0.0705], ["C", 0.1667, 1.0, 0.0705], ["C", 0.3333, 0.3333, 0.0705], ["C", 0.5, 0.6667, 0.0705], ["C", 0.5, 0.1667, 0.0705], ["C", 0.6667, 0.5, 0.0705], ["C", 0.8333, 0.8333, 0.0705], ["C", 0.6667, 1.0, 0.0705], ["C", 0.8333, 0.3333, 0.0705], ["C", 0.0, 0.6667, 0.0705], ["C", 0.0, 0.1667, 0.0705], ["Si", 0.1667, 0.5, 0.113], ["Si", 0.3333, 0.8333, 0.113], ["Si", 0.1667, 1.0, 0.113], ["Si", 0.3333, 0.3333, 0.113], ["Si", 0.5, 0.6667, 0.113], ["Si", 0.5, 0.1667, 0.113], ["Si", 0.6667, 0.5, 0.113], ["Si", 0.8333, 0.8333, 0.113], ["Si", 0.6667, 1.0, 0.113], ["Si", 0.8333, 0.3333, 0.113], ["Si", 0.0, 0.6667, 0.113], ["Si", 0.0, 0.1667, 0.113], ["C", 0.1667, 0.6667, 0.1272], ["C", 0.3333, 0.0, 0.1272], ["C", 0.1667, 0.1667, 0.1272], ["C", 0.3333, 0.5, 0.1272], ["C", 0.5, 0.8333, 0.1272], ["C", 0.5, 0.3333, 0.1272], ["C", 0.6667, 0.6667, 0.1272], ["C", 0.8333, 0.0, 0.1272], ["C", 0.6667, 0.1667, 0.1272], ["C", 0.8333, 0.5, 0.1272], ["C", 0.0, 0.8333, 0.1272], ["C", 0.0, 0.3333, 0.1272], ["Si", 0.1667, 0.6667, 0.1695], ["Si", 0.3333, 0.0, 0.1695], ["Si", 0.1667, 0.1667, 0.1695], ["Si", 0.3333, 0.5, 0.1695], ["Si", 0.5, 0.8333, 0.1695], ["Si", 0.5, 0.3333, 0.1695], ["Si", 0.6667, 0.6667, 0.1695], ["Si", 0.8333, 0.0, 0.1695], ["Si", 0.6667, 0.1667, 0.1695], ["Si", 0.8333, 0.5, 0.1695], ["Si", 0.0, 0.8333, 0.1695], ["Si", 0.0, 0.3333, 0.1695], ["C", 1.0, 0.5, 0.1835], ["C", 0.1667, 0.8333, 0.1835], ["C", 0.0, 0.0, 0.1835], ["C", 0.1667, 0.3333, 0.1835], ["C", 0.3333, 0.6667, 0.1835], ["C", 0.3333, 0.1667, 0.1835], ["C", 0.5, 0.5, 0.1835], ["C", 0.6667, 0.8333, 0.1835], ["C", 0.5, 1.0, 0.1835], ["C", 0.6667, 0.3333, 0.1835], ["C", 0.8333, 0.6667, 0.1835], ["C", 0.8333, 0.1667, 0.1835], ["Si", 1.0, 0.5, 0.226], ["Si", 0.1667, 0.8333, 0.226], ["Si", 0.0, 0.0, 0.226], ["Si", 0.1667, 0.3333, 0.226], ["Si", 0.3333, 0.6667, 0.226], ["Si", 0.3333, 0.1667, 0.226], ["Si", 0.5, 0.5, 0.226], ["Si", 0.6667, 0.8333, 0.226], ["Si", 0.5, 1.0, 0.226], ["Si", 0.6667, 0.3333, 0.226], ["Si", 0.8333, 0.6667, 0.226], ["Si", 0.8333, 0.1667, 0.226], ["C", 0.1667, 0.6667, 0.2402], ["C", 0.3333, 0.0, 0.2402], ["C", 0.1667, 0.1667, 0.2402], ["C", 0.3333, 0.5, 0.2402], ["C", 0.5, 0.8333, 0.2402], ["C", 0.5, 0.3333, 0.2402], ["C", 0.6667, 0.6667, 0.2402], ["C", 0.8333, 0.0, 0.2402], ["C", 0.6667, 0.1667, 0.2402], ["C", 0.8333, 0.5, 0.2402], ["C", 0.0, 0.8333, 0.2402], ["C", 0.0, 0.3333, 0.2402], ["H", 0.1667, 0.6667, 0.2642], ["H", 0.3333, 0.0, 0.2642], ["H", 0.1667, 0.1667, 0.2642], ["H", 0.3333, 0.5, 0.2642], ["H", 0.5, 0.8333, 0.2642], ["H", 0.5, 0.3333, 0.2642], ["H", 0.6667, 0.6667, 0.2642], ["H", 0.8333, 0.0, 0.2642], ["H", 0.6667, 0.1667, 0.2642], ["H", 0.8333, 0.5, 0.2642], ["H", 0.0, 0.8333, 0.2642], ["H", 0.0, 0.3333, 0.2642], ["O", 0.0184, 0.6225, 0.8322], ["Tb", 0.013, 0.4107, 0.8101], ["Sc", 0.3865, 0.5587, 0.7956], ["Sc", 0.8771, 0.1355, 0.7483], ["O", 0.5334, 0.2754, 0.7764], ["Sc", 0.9198, 0.2215, 0.8719], ["O", 0.3448, 0.175, 0.9616], ["O", 0.6842, 0.4887, 0.8346], ["O", 0.8199, 0.9465, 0.77], ["O", 0.2055, 0.5004, 0.6963], ["O", 0.9252, 0.4919, 0.7692], ["O", 0.672, 0.6788, 0.7004], ["O", 0.1939, 0.1822, 0.7111], ["O", 0.8433, 0.1801, 0.6528], ["Tb", 0.2873, 0.426, 0.8779], ["O", 0.9119, 0.3714, 0.8956], ["O", 0.6723, 0.8494, 0.6523], ["O", 0.6739, 0.3452, 0.6524], ["Tb", 0.3711, 0.3108, 0.743], ["Tb", 0.7434, 0.3747, 0.8682], ["O", 0.4031, 0.9212, 0.7858], ["O", 0.1099, 0.7228, 0.9045], ["O", 0.5229, 0.1892, 0.8429], ["O", 0.3257, 0.3546, 0.7885], ["Sc", 0.3854, 0.0977, 0.8757], ["O", 0.8363, 0.0124, 0.7044], ["Sc", 0.6601, 0.9977, 0.6826], ["Sc", 0.2125, 0.7895, 0.8073], ["O", 0.4349, 0.9768, 0.9036], ["O", 0.7137, 0.153, 0.7641], ["O", 0.4886, 0.9823, 0.9629], ["O", 0.6703, 0.306, 0.9633], ["Sc", 0.1657, 0.6532, 0.6762], ["O", 0.8181, 0.1529, 0.9608], ["O", 0.0039, 0.5318, 0.9633], ["O", 0.6649, 0.1762, 0.7019], ["Tb", 0.3889, 0.8996, 0.7375], ["Tb", 0.5997, 0.1017, 0.8062], ["O", 0.5224, 0.8353, 0.7121], ["O", 0.6602, 0.7936, 0.9005], ["O", 0.3336, 0.1548, 0.6523], ["Tb", 0.4683, 0.3338, 0.8186], ["O", 0.2531, 0.9185, 0.8472], ["Sc", 0.7592, 0.8835, 0.8113], ["Sc", 0.4997, 0.1795, 0.6806], ["O", 0.1629, 0.3197, 0.9614], ["O", 0.3508, 0.0383, 0.7094], ["Tb", 0.1354, 0.4881, 0.7427], ["Tb", 0.6538, 0.7438, 0.7464], ["Sc", 0.6127, 0.1299, 0.9317], ["Tb", 0.8556, 0.6296, 0.802], ["Tb", 0.6561, 0.6332, 0.8679], ["O", 0.1707, 0.8329, 0.6538], ["Tb", 0.437, 0.6113, 0.687], ["Tb", 0.7167, 0.3471, 0.7445], ["Sc", 0.4979, 0.6554, 0.9339], ["O", 0.6604, 0.8236, 0.962], ["Tb", 0.6182, 0.4404, 0.934], ["O", 0.1905, 0.3447, 0.6486], ["Sc", 0.8447, 0.3453, 0.6807], ["O", 0.5796, 0.26, 0.9035], ["O", 0.7873, 0.6257, 0.9649], ["O", 0.8469, 0.5079, 0.7042], ["O", 0.7226, 0.0721, 0.9004], ["O", 0.9465, 0.3086, 0.7156], ["O", 0.2898, 0.213, 0.8839], ["O", 0.8306, 0.6797, 0.6516], ["O", 0.5126, 0.5081, 0.6524], ["O", 0.646, 0.9518, 0.8342], ["O", 0.0011, 0.8601, 0.7045], ["Sc", 0.1793, 0.0083, 0.6849], ["O", 0.4923, 0.5027, 0.9048], ["O", 0.0366, 0.293, 0.7716], ["O", 0.1002, 0.3453, 0.8485], ["O", 0.9925, 0.9855, 0.9627], ["O", 0.2271, 0.6045, 0.7915], ["O", 0.8498, 0.7924, 0.8371], ["O", 0.0718, 0.7994, 0.7811], ["O", 0.759, 0.618, 0.7576], ["O", 0.1637, 0.84, 0.964], ["O", 0.594, 0.7097, 0.7945], ["Tb", 0.0581, 0.2301, 0.6843], ["O", 0.4942, 0.5057, 0.9641], ["Tb", 0.0392, 0.7918, 0.8665], ["Tb", 0.9756, 0.7021, 0.7369], ["O", 0.0156, 0.0158, 0.653], ["O", 0.0006, 0.499, 0.6513], ["O", 0.4366, 0.5184, 0.8412], ["O", 0.9984, 0.9184, 0.9059], ["Tb", 0.9925, 0.3522, 0.9388], ["Sc", 0.6833, 0.5184, 0.6804], ["Sc", 0.8437, 0.8514, 0.6793], ["O", 0.3392, 0.6842, 0.6513], ["O", 0.5436, 0.3549, 0.7092], ["O", 0.4061, 0.546, 0.7429], ["O", 0.8135, 0.2633, 0.8356], ["Tb", 0.8275, 0.9716, 0.9276], ["O", 0.517, 0.02, 0.6526], ["Tb", 0.2949, 0.7935, 0.9324], ["O", 0.3672, 0.67, 0.901], ["Tb", 0.175, 0.1386, 0.9298], ["Tb", 0.9677, 0.7392, 0.9355], ["Tb", 0.541, 0.8822, 0.8777], ["O", 0.3425, 0.6605, 0.9633], ["O", 0.0283, 0.2027, 0.9086], ["O", 0.1826, 0.7122, 0.722], ["O", 0.7894, 0.5798, 0.8974]]}, "structure_after_r2scan": {"lattice_angstrom": [[9.228, 5.328, 0.0], [-9.228, 5.328, 0.0], [0.0, 0.0, 44.564]], "sites_fractional": [["Si", 0.0013, 0.5012, 0.6141], ["Si", 0.1686, 0.8361, 0.6164], ["Si", 0.0053, 0.0069, 0.6152], ["Si", 0.1746, 0.3397, 0.6136], ["Si", 0.336, 0.6719, 0.6143], ["Si", 0.3333, 0.1671, 0.6152], ["Si", 0.5027, 0.5035, 0.6151], ["Si", 0.6678, 0.8376, 0.6149], ["Si", 0.5022, 0.0048, 0.6156], ["Si", 0.6685, 0.3374, 0.6144], ["Si", 0.8353, 0.6727, 0.6149], ["Si", 0.8369, 0.1713, 0.6151], ["C", 0.1675, 0.6694, 0.6013], ["C", 0.3346, 0.0012, 0.6013], ["C", 0.1698, 0.1697, 0.6004], ["C", 0.3391, 0.5071, 0.6003], ["C", 0.5023, 0.8385, 0.6011], ["C", 0.5007, 0.335, 0.6014], ["C", 0.6683, 0.6708, 0.6008], ["C", 0.8364, 0.0039, 0.6015], ["C", 0.6697, 0.1709, 0.6012], ["C", 0.8351, 0.5041, 0.6011], ["C", 0.0034, 0.8382, 0.6016], ["C", 0.0029, 0.3358, 0.6007], ["Si", 0.1667, 0.6672, 0.5586], ["Si", 0.3332, 0.9997, 0.5588], ["Si", 0.1671, 0.1666, 0.5584], ["Si", 0.3348, 0.5016, 0.5583], ["Si", 0.5003, 0.8341, 0.5586], ["Si", 0.4997, 0.3333, 0.5587], ["Si", 0.6666, 0.6674, 0.5586], ["Si", 0.834, 0.0007, 0.5587], ["Si", 0.6671, 0.1672, 0.5586], ["Si", 0.8334, 0.5006, 0.5585], ["Si", 0.0008, 0.8344, 0.5589], ["Si", 0.0002, 0.3334, 0.5584], ["C", 0.1667, 0.5, 0.5444], ["C", 0.3333, 0.8333, 0.5444], ["C", 0.1667, 1.0, 0.5444], ["C", 0.3333, 0.3333, 0.5444], ["C", 0.5, 0.6667, 0.5444], ["C", 0.5, 0.1667, 0.5444], ["C", 0.6667, 0.5, 0.5444], ["C", 0.8333, 0.8333, 0.5444], ["C", 0.6667, 1.0, 0.5444], ["C", 0.8333, 0.3333, 0.5444], ["C", 0.0, 0.6667, 0.5444], ["C", 0.0, 0.1667, 0.5444], ["Si", 0.1667, 0.5, 0.5019], ["Si", 0.3333, 0.8333, 0.5019], ["Si", 0.1667, 1.0, 0.5019], ["Si", 0.3333, 0.3333, 0.5019], ["Si", 0.5, 0.6667, 0.5019], ["Si", 0.5, 0.1667, 0.5019], ["Si", 0.6667, 0.5, 0.5019], ["Si", 0.8333, 0.8333, 0.5019], ["Si", 0.6667, 1.0, 0.5019], ["Si", 0.8333, 0.3333, 0.5019], ["Si", 0.0, 0.6667, 0.5019], ["Si", 0.0, 0.1667, 0.5019], ["C", 0.1667, 0.6667, 0.4878], ["C", 0.3333, 0.0, 0.4878], ["C", 0.1667, 0.1667, 0.4878], ["C", 0.3333, 0.5, 0.4878], ["C", 0.5, 0.8333, 0.4878], ["C", 0.5, 0.3333, 0.4878], ["C", 0.6667, 0.6667, 0.4878], ["C", 0.8333, 0.0, 0.4878], ["C", 0.6667, 0.1667, 0.4878], ["C", 0.8333, 0.5, 0.4878], ["C", 0.0, 0.8333, 0.4878], ["C", 0.0, 0.3333, 0.4878], ["Si", 0.1667, 0.6667, 0.4454], ["Si", 0.3333, 0.0, 0.4454], ["Si", 0.1667, 0.1667, 0.4454], ["Si", 0.3333, 0.5, 0.4454], ["Si", 0.5, 0.8333, 0.4454], ["Si", 0.5, 0.3333, 0.4454], ["Si", 0.6667, 0.6667, 0.4454], ["Si", 0.8333, 0.0, 0.4454], ["Si", 0.6667, 0.1667, 0.4454], ["Si", 0.8333, 0.5, 0.4454], ["Si", 0.0, 0.8333, 0.4454], ["Si", 0.0, 0.3333, 0.4454], ["C", 1.0, 0.5, 0.4314], ["C", 0.1667, 0.8333, 0.4314], ["C", 0.0, 0.0, 0.4314], ["C", 0.1667, 0.3333, 0.4314], ["C", 0.3333, 0.6667, 0.4314], ["C", 0.3333, 0.1667, 0.4314], ["C", 0.5, 0.5, 0.4314], ["C", 0.6667, 0.8333, 0.4314], ["C", 0.5, 1.0, 0.4314], ["C", 0.6667, 0.3333, 0.4314], ["C", 0.8333, 0.6667, 0.4314], ["C", 0.8333, 0.1667, 0.4314], ["Si", 1.0, 0.5, 0.3889], ["Si", 0.1667, 0.8333, 0.3889], ["Si", 0.0, 0.0, 0.3889], ["Si", 0.1667, 0.3333, 0.3889], ["Si", 0.3333, 0.6667, 0.3889], ["Si", 0.3333, 0.1667, 0.3889], ["Si", 0.5, 0.5, 0.3889], ["Si", 0.6667, 0.8333, 0.3889], ["Si", 0.5, 1.0, 0.3889], ["Si", 0.6667, 0.3333, 0.3889], ["Si", 0.8333, 0.6667, 0.3889], ["Si", 0.8333, 0.1667, 0.3889], ["C", 0.1667, 0.6667, 0.3748], ["C", 0.3333, 0.0, 0.3748], ["C", 0.1667, 0.1667, 0.3748], ["C", 0.3333, 0.5, 0.3748], ["C", 0.5, 0.8333, 0.3748], ["C", 0.5, 0.3333, 0.3748], ["C", 0.6667, 0.6667, 0.3748], ["C", 0.8333, 0.0, 0.3748], ["C", 0.6667, 0.1667, 0.3748], ["C", 0.8333, 0.5, 0.3748], ["C", 0.0, 0.8333, 0.3748], ["C", 0.0, 0.3333, 0.3748], ["H", 0.1667, 0.6667, 0.3508], ["H", 0.3333, 0.0, 0.3508], ["H", 0.1667, 0.1667, 0.3508], ["H", 0.3333, 0.5, 0.3508], ["H", 0.5, 0.8333, 0.3508], ["H", 0.5, 0.3333, 0.3508], ["H", 0.6667, 0.6667, 0.3508], ["H", 0.8333, 0.0, 0.3508], ["H", 0.6667, 0.1667, 0.3508], ["H", 0.8333, 0.5, 0.3508], ["H", 0.0, 0.8333, 0.3508], ["H", 0.0, 0.3333, 0.3508], ["Si", 0.9999, 0.508, 0.9999], ["Si", 0.1647, 0.834, 0.0011], ["Si", 0.9958, 0.993, 0.9998], ["Si", 0.1649, 0.3271, 0.9985], ["Si", 0.3321, 0.6606, 0.0007], ["Si", 0.3357, 0.1659, 0.9983], ["Si", 0.4954, 0.4967, 0.0009], ["Si", 0.6618, 0.8272, 0.9994], ["Si", 0.4937, 0.9913, 0.0001], ["Si", 0.6662, 0.3238, 0.0002], ["Si", 0.8179, 0.6525, 0.0014], ["Si", 0.8259, 0.1585, 0.999], ["C", 0.1683, 0.6679, 0.0144], ["C", 0.332, 0.9993, 0.0141], ["C", 0.1648, 0.1614, 0.013], ["C", 0.3276, 0.4929, 0.0144], ["C", 0.4975, 0.8282, 0.0143], ["C", 0.5012, 0.3313, 0.0134], ["C", 0.6602, 0.6634, 0.0152], ["C", 0.8303, 0.9957, 0.0132], ["C", 0.6622, 0.1577, 0.0142], ["C", 0.8293, 0.4933, 0.0148], ["C", 0.9918, 0.8247, 0.0137], ["C", 0.9964, 0.3317, 0.0113], ["Si", 0.1673, 0.6671, 0.0566], ["Si", 0.3333, 0.0003, 0.0564], ["Si", 0.1666, 0.1658, 0.0559], ["Si", 0.332, 0.4984, 0.0565], ["Si", 0.4997, 0.8325, 0.0565], ["Si", 0.5003, 0.3329, 0.0561], ["Si", 0.6654, 0.6664, 0.0569], ["Si", 0.8325, 0.9992, 0.0561], ["Si", 0.6658, 0.1648, 0.0565], ["Si", 0.8325, 0.4986, 0.0568], ["Si", 0.9982, 0.8317, 0.0564], ["Si", 0.9992, 0.333, 0.0555], ["C", 0.1667, 0.5, 0.0705], ["C", 0.3333, 0.8333, 0.0705], ["C", 0.1667, 1.0, 0.0705], ["C", 0.3333, 0.3333, 0.0705], ["C", 0.5, 0.6667, 0.0705], ["C", 0.5, 0.1667, 0.0705], ["C", 0.6667, 0.5, 0.0705], ["C", 0.8333, 0.8333, 0.0705], ["C", 0.6667, 1.0, 0.0705], ["C", 0.8333, 0.3333, 0.0705], ["C", 0.0, 0.6667, 0.0705], ["C", 0.0, 0.1667, 0.0705], ["Si", 0.1667, 0.5, 0.113], ["Si", 0.3333, 0.8333, 0.113], ["Si", 0.1667, 1.0, 0.113], ["Si", 0.3333, 0.3333, 0.113], ["Si", 0.5, 0.6667, 0.113], ["Si", 0.5, 0.1667, 0.113], ["Si", 0.6667, 0.5, 0.113], ["Si", 0.8333, 0.8333, 0.113], ["Si", 0.6667, 1.0, 0.113], ["Si", 0.8333, 0.3333, 0.113], ["Si", 0.0, 0.6667, 0.113], ["Si", 0.0, 0.1667, 0.113], ["C", 0.1667, 0.6667, 0.1272], ["C", 0.3333, 0.0, 0.1272], ["C", 0.1667, 0.1667, 0.1272], ["C", 0.3333, 0.5, 0.1272], ["C", 0.5, 0.8333, 0.1272], ["C", 0.5, 0.3333, 0.1272], ["C", 0.6667, 0.6667, 0.1272], ["C", 0.8333, 0.0, 0.1272], ["C", 0.6667, 0.1667, 0.1272], ["C", 0.8333, 0.5, 0.1272], ["C", 0.0, 0.8333, 0.1272], ["C", 0.0, 0.3333, 0.1272], ["Si", 0.1667, 0.6667, 0.1695], ["Si", 0.3333, 0.0, 0.1695], ["Si", 0.1667, 0.1667, 0.1695], ["Si", 0.3333, 0.5, 0.1695], ["Si", 0.5, 0.8333, 0.1695], ["Si", 0.5, 0.3333, 0.1695], ["Si", 0.6667, 0.6667, 0.1695], ["Si", 0.8333, 0.0, 0.1695], ["Si", 0.6667, 0.1667, 0.1695], ["Si", 0.8333, 0.5, 0.1695], ["Si", 0.0, 0.8333, 0.1695], ["Si", 0.0, 0.3333, 0.1695], ["C", 1.0, 0.5, 0.1835], ["C", 0.1667, 0.8333, 0.1835], ["C", 0.0, 0.0, 0.1835], ["C", 0.1667, 0.3333, 0.1835], ["C", 0.3333, 0.6667, 0.1835], ["C", 0.3333, 0.1667, 0.1835], ["C", 0.5, 0.5, 0.1835], ["C", 0.6667, 0.8333, 0.1835], ["C", 0.5, 1.0, 0.1835], ["C", 0.6667, 0.3333, 0.1835], ["C", 0.8333, 0.6667, 0.1835], ["C", 0.8333, 0.1667, 0.1835], ["Si", 1.0, 0.5, 0.226], ["Si", 0.1667, 0.8333, 0.226], ["Si", 0.0, 0.0, 0.226], ["Si", 0.1667, 0.3333, 0.226], ["Si", 0.3333, 0.6667, 0.226], ["Si", 0.3333, 0.1667, 0.226], ["Si", 0.5, 0.5, 0.226], ["Si", 0.6667, 0.8333, 0.226], ["Si", 0.5, 1.0, 0.226], ["Si", 0.6667, 0.3333, 0.226], ["Si", 0.8333, 0.6667, 0.226], ["Si", 0.8333, 0.1667, 0.226], ["C", 0.1667, 0.6667, 0.2402], ["C", 0.3333, 0.0, 0.2402], ["C", 0.1667, 0.1667, 0.2402], ["C", 0.3333, 0.5, 0.2402], ["C", 0.5, 0.8333, 0.2402], ["C", 0.5, 0.3333, 0.2402], ["C", 0.6667, 0.6667, 0.2402], ["C", 0.8333, 0.0, 0.2402], ["C", 0.6667, 0.1667, 0.2402], ["C", 0.8333, 0.5, 0.2402], ["C", 0.0, 0.8333, 0.2402], ["C", 0.0, 0.3333, 0.2402], ["H", 0.1667, 0.6667, 0.2642], ["H", 0.3333, 0.0, 0.2642], ["H", 0.1667, 0.1667, 0.2642], ["H", 0.3333, 0.5, 0.2642], ["H", 0.5, 0.8333, 0.2642], ["H", 0.5, 0.3333, 0.2642], ["H", 0.6667, 0.6667, 0.2642], ["H", 0.8333, 0.0, 0.2642], ["H", 0.6667, 0.1667, 0.2642], ["H", 0.8333, 0.5, 0.2642], ["H", 0.0, 0.8333, 0.2642], ["H", 0.0, 0.3333, 0.2642], ["O", 0.003, 0.6117, 0.8322], ["Tb", 0.0028, 0.4032, 0.8105], ["Sc", 0.3798, 0.5515, 0.7966], ["Sc", 0.8648, 0.1274, 0.7476], ["O", 0.524, 0.2691, 0.7769], ["Sc", 0.9111, 0.2162, 0.8725], ["O", 0.3462, 0.1755, 0.9618], ["O", 0.6685, 0.4783, 0.8345], ["O", 0.8023, 0.9366, 0.7697], ["O", 0.1949, 0.4957, 0.6967], ["O", 0.9202, 0.4878, 0.769], ["O", 0.6688, 0.6764, 0.6999], ["O", 0.187, 0.1799, 0.7109], ["O", 0.8389, 0.1774, 0.6526], ["Tb", 0.2732, 0.4184, 0.8793], ["O", 0.9043, 0.3673, 0.8959], ["O", 0.6694, 0.8475, 0.652], ["O", 0.6709, 0.343, 0.6522], ["Tb", 0.3635, 0.3035, 0.7431], ["Tb", 0.7333, 0.3672, 0.8681], ["O", 0.3903, 0.9122, 0.7858], ["O", 0.1011, 0.7195, 0.9052], ["O", 0.5142, 0.1792, 0.8436], ["O", 0.3129, 0.3481, 0.7885], ["Sc", 0.3765, 0.0896, 0.8764], ["O", 0.8303, 0.0106, 0.704], ["Sc", 0.6535, 0.9934, 0.6817], ["Sc", 0.2004, 0.7819, 0.8075], ["O", 0.4266, 0.9709, 0.9045], ["O", 0.6992, 0.1437, 0.7631], ["O", 0.4853, 0.9785, 0.9632], ["O", 0.6718, 0.304, 0.9633], ["Sc", 0.1614, 0.6521, 0.6764], ["O", 0.8148, 0.1488, 0.9609], ["O", 0.0069, 0.5369, 0.9636], ["O", 0.6587, 0.1727, 0.7015], ["Tb", 0.3891, 0.9012, 0.7369], ["Tb", 0.5886, 0.0929, 0.8059], ["O", 0.5152, 0.8281, 0.711], ["O", 0.6504, 0.7888, 0.901], ["O", 0.3302, 0.1543, 0.6521], ["Tb", 0.4509, 0.3204, 0.8194], ["O", 0.244, 0.9094, 0.8474], ["Sc", 0.7493, 0.8746, 0.8111], ["Sc", 0.4953, 0.1789, 0.68], ["O", 0.1598, 0.3165, 0.9614], ["O", 0.3457, 0.0394, 0.7094], ["Tb", 0.1266, 0.4824, 0.7435], ["Tb", 0.6411, 0.7307, 0.7461], ["Sc", 0.6067, 0.1258, 0.9322], ["Tb", 0.8396, 0.6221, 0.8018], ["Tb", 0.6433, 0.6266, 0.8676], ["O", 0.1676, 0.8313, 0.6537], ["Tb", 0.4284, 0.6015, 0.6862], ["Tb", 0.7106, 0.3451, 0.7439], ["Sc", 0.4922, 0.6502, 0.9344], ["O", 0.6579, 0.8199, 0.9623], ["Tb", 0.6155, 0.438, 0.9343], ["O", 0.1937, 0.3484, 0.6491], ["Sc", 0.8395, 0.3425, 0.6802], ["O", 0.5707, 0.2532, 0.9039], ["O", 0.7829, 0.6205, 0.9654], ["O", 0.8448, 0.5065, 0.7037], ["O", 0.7153, 0.0679, 0.8999], ["O", 0.937, 0.3049, 0.7159], ["O", 0.2825, 0.2056, 0.8842], ["O", 0.8294, 0.6793, 0.6515], ["O", 0.512, 0.5062, 0.6519], ["O", 0.6278, 0.9348, 0.8332], ["O", 0.9973, 0.8601, 0.7044], ["Sc", 0.1746, 0.0069, 0.684], ["O", 0.4835, 0.4959, 0.905], ["O", 0.022, 0.2821, 0.7718], ["O", 0.0893, 0.3347, 0.8484], ["O", 0.9899, 0.9817, 0.9627], ["O", 0.2199, 0.5977, 0.793], ["O", 0.8401, 0.7869, 0.8375], ["O", 0.0579, 0.7953, 0.7822], ["O", 0.7484, 0.6035, 0.7561], ["O", 0.1629, 0.8439, 0.9644], ["O", 0.5946, 0.6886, 0.7958], ["Tb", 0.0524, 0.2299, 0.684], ["O", 0.4913, 0.5029, 0.9644], ["Tb", 0.0267, 0.7841, 0.8668], ["Tb", 0.9717, 0.7014, 0.7369], ["O", 0.0122, 0.0149, 0.6529], ["O", 0.9983, 0.4965, 0.6514], ["O", 0.421, 0.508, 0.8417], ["O", 0.991, 0.9179, 0.9056], ["Tb", 0.9874, 0.3514, 0.9396], ["Sc", 0.6814, 0.5174, 0.6798], ["Sc", 0.8395, 0.85, 0.679], ["O", 0.3344, 0.681, 0.6514], ["O", 0.5391, 0.3543, 0.7088], ["O", 0.3999, 0.5406, 0.743], ["O", 0.8024, 0.2505, 0.8359], ["Tb", 0.8218, 0.9687, 0.9278], ["O", 0.5124, 0.0182, 0.6524], ["Tb", 0.2868, 0.786, 0.9334], ["O", 0.3569, 0.6609, 0.9013], ["Tb", 0.1724, 0.1383, 0.9306], ["Tb", 0.9651, 0.7452, 0.9368], ["Tb", 0.5296, 0.8753, 0.8776], ["O", 0.3392, 0.6555, 0.9639], ["O", 0.0273, 0.2056, 0.9083], ["O", 0.1799, 0.7119, 0.7225], ["O", 0.7814, 0.5765, 0.8966]]}, "definitions": "The barrier for holes is the channel's valence edge less the insulator's, and that for electrons is the insulator's conduction edge less the channel's. By our own rule, the glass's valence edge passes over one filled level for every 20 anions, which in oxides usually puts it 0.2 to 0.7 eV under the highest, and with nitrogen can put it further. Its conduction edge passes over up to as many empty levels that are spread over fewer than ten atoms.", "run_times": ["r²SCAN and HSE06 on the channel's crystal in our DFT code (8 atoms): 8 s on 16 vCPUs (Intel Xeon).", "melt, quench and vibrations of the glass with PET-MAD, 6 runs (100 atoms): 1,841 to 5,750 s each on 4 vCPUs (AMD EPYC).", "r²SCAN relaxation of the glass in our DFT code, 6 runs (100 atoms): 122 to 673 s each on 16 vCPUs (AMD EPYC, Intel Xeon).", "levels of the glass in our DFT code, once with HSE06 and twice with dielectric-dependent PBE0, 6 runs (100 atoms): 209 to 408 s each on 16 vCPUs (AMD EPYC, Intel Xeon).", "melt and quench of the insulator on the channel with PET-MAD, 10 runs (275 atoms): 703 to 1,773 s each on 16 vCPUs (AMD EPYC, Intel Xeon).", "r²SCAN relaxation of the stack in our DFT code, 10 runs (371 atoms): 225 to 680 s each on 16 vCPUs (AMD EPYC, Intel Xeon)."]}